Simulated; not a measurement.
{"formula": "Bi2ZnF12", "space_group": "P-1", "property": "refractive index and optical absorption", "method": {"name": "r²SCAN+rVV10 by independent particles, moved to HSE06's gap, without excitons, local fields, phonons or spin–orbit coupling", "program": "dft", "known_error": "In our tests on 54 crystals with direct gaps over 1.2 eV, it missed the refractive index measured below the gap by 3% on average, while Abbe numbers were about a quarter too high, and absorption near the edge was often only half the measured."}, "notes": ["Local fields would lower the index and the absorption most for light polarised perpendicular to its layers. In our tests on four layered semiconductors, that index less the one within the layers was 0.2 to 0.6 too high, so a large birefringence may be half the real one, and a small one many times too small or of the wrong sign. If p, d or f levels of Bi form a band edge, spin–orbit coupling mixes them, which can brighten a weak or forbidden transition, though not one that parity forbids, and can shrink the spread between polarisations.", "The onsets rest on HSE06's gap, which is too narrow in such halides, and leave out excitons, which lower a real edge and so take back part of that error. In our tests on five, that gap lay from 1.5 eV under the measured edge of absorption to 0.3 above it.", "The remaining notes are on the crystal's structure and ground state.", "The gap of a halide in r²SCAN+rVV10 is typically 25 to 35% too narrow, by our tests."], "values": {"refractive_index_at_long_wavelengths": 1.64, "electronic_permittivity": 2.69, "refractive_index_at_589_nm": 1.67, "refractive_index_at_589_nm_by_polarisation": {"at 30° from c": 1.66, "at 12° from b": 1.67, "at 42° from a": 1.68}, "birefringence_at_long_wavelengths": 0.014, "birefringence_at_589_nm": 0.014, "abbe_number": 29, "onset_of_direct_absorption_at_1_per_μm_eV": 4.51, "onset_above_band_gap_eV": 0.21, "onset_of_direct_absorption_at_10_per_μm_eV": 4.9, "direct_absorption_at_589_nm_per_μm": 0, "efficiency_of_an_ideal_solar_cell_0.5_μm_thick_by_direct_absorption_percent": 0.0}, "structure": {"cell": {"a": 4.99, "b": 5.457, "c": 8.587, "alpha": 74.2, "beta": 89.67, "gamma": 63.41}, "sites": [["Bi", "2i", 0.2636, 0.518, 0.7262], ["Zn", "1a", 0, 0, 0], ["F", "2i", 0.0074, 0.2577, 0.127], ["F", "2i", 0.0521, 0.2469, 0.4632], ["F", "2i", 0.0594, 0.2593, 0.8004], ["F", "2i", 0.4497, 0.7513, 0.0583], ["F", "2i", 0.4444, 0.7496, 0.38], ["F", "2i", 0.4662, 0.7589, 0.7134]], "relaxed_in": "r²SCAN+rVV10", "starting_structure": "a guess, made by putting other elements into another crystal's structure, and relaxing or resizing it with learned potentials"}, "ground_state": {"method": "r²SCAN+rVV10", "program": "dft", "energy_above_hull_meV_per_atom": 0, "magnetic_order": "none"}, "notes_on_the_results": {"notes": ["Every transition is moved up by 1.57 eV, which makes the least direct gap 4.33 eV, as in HSE06. The band gap in HSE06 is 4.30 eV, and without phonons nothing is absorbed between the two.", "The transition across r²SCAN+rVV10's least direct gap, at Γ, is forbidden or nearly so: its Kane energy 2|p|²/m is under 0.01 eV. The first transition at that point whose mean Kane energy is 1 eV or more lies 0.33 eV higher.", "Some polarisation reaches 1 per μm at 4.48 eV, and at 4.64 eV all of them do, a spread of 0.16 eV. The first polarisation lies at 31° from b and the last at 34° from a, 88° apart.", "Up to 11 eV, the mean ε₂, smoothed, has peaks of 2.6 at 5.4 eV, 1.6 at 7.6 eV and 3.3 at 9.1 eV."]}, "run_times": {"this_property": ["HSE06 single point with band energies (15 atoms, 60 k-points, bands at 6 k-points): 30 s on 16 vCPUs (AMD EPYC).", "r²SCAN+rVV10 single point with independent-particle optics, 2 runs (15 atoms, 90 k-points): 12 s (1 k-point for the optics, 24 empty bands) and 67 s (44 empty bands) on 16 vCPUs (AMD EPYC).", "Together these used 29 vCPU-minutes."]}}